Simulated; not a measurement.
{"material": "amorphous SnO₂", "defect": "W in place of Sn", "method": "These results are calculated by density functional theory, in the hybrid HSE06 unless a key names another functional. The film is modelled by 6 periodic cells, with no surface, which were chosen from 8 for a low energy and a wide gap. First the learned potential PET-MAD-S 1.6 quenched them from the melt at about 60 K/ps, with springs to keep hot anions from pairing. r²SCAN then aged each by keeping whichever of over 100 local disturbances lowered it, and r²SCAN+rVV10 relaxed it to zero stress. Plain r²SCAN then relaxed its atoms once more. Each site is a random Sn atom of a cell. The film only relaxes about the defect, and isn't melted or annealed with it, so an impurity that was there during growth may be bonded otherwise. Our plane-wave PAW DFT code relaxed each charge at fixed volume and spin, first in r²SCAN (500 eV) from distorted starts and from the neighbouring charges' structures, and then in HSE06 (450 eV) from the best of those, at the k-point (¼, ¼, ¼), with Γ too for the band edges. Spin–orbit coupling and zero-point motion are left out. Charged cells have Kumagai and Oba's correction, and vertical levels that of Gake et al., both in our own code, with the film's dielectric constants from perturbation theory in r²SCAN, at Γ in one to three of its cells.", "known_error": "In our tests, mostly on vacancies, H and main-group guests in oxides and nitrides, a site's thermodynamic level in HSE06 moved by 0.05 eV in VASP at the same structures (root mean square), by 0.2 in a cell four times as large, and by 0.2 with 60% more starts, which moved a mean of six sites by 0.1. Most hardly moved, and a few by 1 eV or more. Those starts moved HSE06's vertical levels by 0.4 eV, and formation energies in both HSE06 and r²SCAN by 0.2, apart from two sites in Si₃N₄. Where we compared them, HSE06's gaps of such cells lay from about 1.5 eV under measured ones (SiO₂ and AlN) to about 1 over (Nb₂O₅), so whether a level near an edge is in a real film's gap isn't settled.", "check_against_measurements": "In HSE06, eleven vertical levels in amorphous oxides were 0.9 eV from measured absorption, photoemission and detrapping energies (root mean square), which misses our bar of 0.6, though an absorption also has the attraction that these leave out. The error in a change was 1.2 eV, against 2.1 for predicting none. HSE06's thermodynamic levels in two silicate glasses failed against redox potentials in melts: under 80% of pairs were in order, and changes were worse than predicting none. A melt compensates each charge and these cells don't, and the errors follow the defect's charge, by about 1 eV for each unit.", "definitions": "A level is the Fermi level at which two relaxed charges are equal in energy, whatever barrier lies between them. A vertical level keeps the atoms of its first charge, and has no attraction between electron and hole. Each method's edges are its own highest filled and lowest empty levels of the same cell with nothing added. They can be tail states, and they and the film's own traps can lie on the miscoordinated atoms that a fast quench leaves. U is the level at which a charge gains an electron less that at which it loses one. It is given only at sites where every carrier is on or beside the defect, and the spin on the W changes in both steps with no bond between anions made or broken, so its mean needn't be the difference of the mean levels. A carrier counts as spread if under about half of it lies in a sphere of 15 atoms' volume. So small a cell can't hold a shallow, hydrogen-like state. A state with no unpaired electron is spin-restricted. Each method has its own state of each charge, which is the lowest that it found, except that one with a spread carrier has to be 0.7 eV lower to count, and one with a carrier trapped elsewhere 0.5 eV. Charges that weren't tried can be lower, as the film itself can trap further carriers. A bond is any contact within 0.45 Å of the covalent radii's sum that no third atom bridges at over 80°. Formation energies have the Fermi level at the method's own valence edge, and exchange atoms with bcc W and grey Sn. They leave out what the glass itself gained, where undoing the defect shows a gain. If the W held all the change, its formal valence would be the charge plus 4. An atom's spin or share is that in its Voronoi cell.", "charges_tried": ["+2", "+1", "0", "−1"], "site": "3 of 6", "place_angstrom": [2.47, 9.07, 5.92], "bonds_of_the_Sn_that_was_there_in_r2scan": "O at 2.00, O at 2.04, O at 2.04, O at 2.08, O at 2.10, O at 2.25 Å", "the_host_cells_atoms_by_number_of_bonds_in_r2scan": {"O": {"2": 6, "3": 63, "4": 1}, "Sn": {"5": 7, "6": 26, "7": 2}}, "structure_before_relaxing_made_from_the_r2scan_host": {"lattice_angstrom": [[11.055, -0.029, 0.294], [-0.033, 10.935, 0.009], [0.3, 0.011, 10.992]], "positions_angstrom": {"O1": [2.7, 7.37, 2.91], "O2": [2.78, 3.49, 9.49], "O3": [1.18, 5.95, 7.77], "O4": [7.9, 0.56, 2.01], "O5": [6.84, 5.52, 5.98], "O6": [4.8, 1.74, 8.73], "O7": [2.61, 1.46, 0.22], "O8": [8.23, 10.65, 9.56], "O9": [5.56, 3.01, 2.91], "O10": [2.59, 2.99, 2.46], "O11": [0.61, 1.98, 4.52], "O12": [7.83, 2.96, 0.97], "O13": [1.97, 9.09, 0.44], "O14": [7.21, 7.08, 8.13], "O15": [4.06, 9.74, 4.47], "O16": [9.7, 3.33, 2.94], "O17": [9.35, 5.8, 1.51], "O18": [0.13, 1.37, 2.03], "O19": [7.12, 10.46, 4.66], "O20": [9.08, 8.6, 1.82], "O21": [4.28, 8.81, 1.6], "O22": [10.06, 2.0, 10.49], "O23": [0.79, 4.03, 0.92], "O24": [5.97, 6.22, 0.98], "O25": [1.01, 0.75, 8.56], "O26": [7.3, 2.16, 9.53], "O27": [8.16, 2.06, 5.32], "O28": [6.03, 9.34, 8.86], "O29": [4.52, 7.63, 10.32], "O30": [3.42, 7.42, 5.32], "O31": [0.66, 7.01, 1.48], "O32": [7.35, 5.45, 2.99], "O33": [8.42, 9.14, 6.77], "O34": [9.36, 4.67, 5.61], "O35": [11.0, 7.51, 10.44], "O36": [6.04, 3.33, 7.26], "O37": [6.68, 8.38, 2.82], "O38": [2.47, 0.24, 2.85], "O39": [9.8, 6.7, 7.44], "O40": [1.32, 10.71, 5.54], "O41": [7.27, 4.78, 9.84], "O42": [4.96, 6.11, 3.9], "O43": [10.12, 9.22, 8.73], "O44": [9.99, 0.81, 7.36], "O45": [6.08, 8.06, 5.68], "O46": [10.35, 4.78, 9.79], "O47": [9.61, 10.64, 4.34], "O48": [6.77, 0.32, 7.13], "O49": [5.82, 0.34, 11.05], "O50": [1.97, 8.74, 7.93], "O51": [0.37, 9.19, 2.78], "O52": [0.8, 8.02, 5.4], "O53": [0.29, 5.29, 3.59], "O54": [10.34, 10.58, 0.36], "O55": [3.63, 10.47, 9.78], "O56": [4.91, 3.15, 0.35], "O57": [4.92, 1.18, 5.28], "O58": [8.94, 3.64, 7.96], "O59": [3.32, 3.18, 4.81], "O60": [4.87, 0.6, 2.34], "O61": [3.58, 5.29, 1.36], "O62": [2.79, 1.67, 7.18], "O63": [4.0, 9.92, 7.06], "O64": [9.13, 7.14, 4.39], "O65": [0.76, 3.43, 7.0], "O66": [2.23, 6.09, 10.35], "O67": [4.82, 5.15, 9.44], "O68": [7.8, 7.72, 10.59], "O69": [3.83, 4.72, 6.84], "O70": [4.14, 7.02, 7.84], "Sn71": [6.36, 0.38, 9.14], "Sn72": [0.6, 0.09, 3.59], "Sn73": [5.4, 4.9, 2.38], "Sn74": [7.77, 3.66, 6.32], "Sn75": [5.52, 10.23, 5.81], "Sn76": [8.55, 0.24, 6.04], "Sn77": [9.24, 5.21, 3.61], "Sn78": [0.81, 7.29, 3.57], "Sn79": [3.79, 1.7, 3.6], "Sn80": [10.53, 4.81, 7.51], "Sn81": [4.91, 6.32, 6.04], "Sn82": [0.67, 3.3, 2.94], "Sn83": [11.03, 5.66, 0.33], "Sn84": [9.44, 1.77, 1.52], "Sn85": [8.13, 9.8, 3.11], "Sn86": [8.03, 7.24, 6.11], "Sn87": [2.89, 7.26, 0.87], "Sn88": [6.24, 6.55, 9.92], "Sn89": [3.48, 10.6, 0.98], "Sn90": [10.24, 0.2, 9.46], "Sn91": [7.72, 7.06, 1.58], "Sn92": [4.29, 2.73, 6.44], "Sn93": [2.8, 3.56, 0.54], "Sn94": [4.01, 8.82, 8.76], "Sn95": [5.76, 3.44, 9.37], "Sn96": [8.09, 8.77, 8.82], "Sn97": [11.02, 8.85, 1.03], "Sn98": [0.84, 1.53, 6.55], "Sn99": [8.79, 3.51, 10.0], "Sn100": [0.28, 7.73, 8.12], "Sn101": [2.98, 5.4, 8.56], "Sn102": [2.83, 1.33, 9.2], "Sn103": [4.58, 8.09, 3.49], "Sn104": [6.19, 1.75, 1.34], "W105": [2.47, 9.07, 5.92]}}, "gap_in_hse06_ev": 2.38, "gap_in_r2scan_ev": 1.26, "levels": [{"charges": "+2/+1", "above_valence_edge_in_hse06_ev": null, "below_conduction_edge_in_hse06_ev": null, "notes_on_hse06": ["Here there is no value, as a carrier is spread over the cell at charge +1."]}, {"charges": "+1/0", "above_valence_edge_in_hse06_ev": null, "below_conduction_edge_in_hse06_ev": null, "notes_on_hse06": ["Here there is no value, as a carrier is spread over the cell at charge +1."]}, {"charges": "0/−1", "above_valence_edge_in_hse06_ev": 3.47, "below_conduction_edge_in_hse06_ev": -1.09, "notes_on_hse06": ["Here it lies above the conduction edge, so charge −1 is at best metastable.", "Here a carrier lies mainly on the film's atoms beyond the defect's first neighbours at charge 0 and −1, in a trap that the film has anyway or that the defect made."]}, {"charges": "+2/0", "above_valence_edge_in_hse06_ev": 2.75, "below_conduction_edge_in_hse06_ev": -0.38, "above_valence_edge_in_r2scan_ev": 1.95, "notes_on_hse06": ["Here it lies above the conduction edge, so charge 0 is at best metastable.", "Here a carrier lies mainly on the film's atoms beyond the defect's first neighbours at charge 0, in a trap that the film has anyway or that the defect made."]}], "states_in_hse06": [{"charge": "+2", "unpaired_electrons": 0, "lowest_of_the_charges_tried_at_fermi_levels": "throughout the gap", "formation_energy_in_r2scan_ev": -5.12, "correction_included_in_hse06_ev": 0.42, "bonds_of_the_added_W": "O at 1.77, O at 1.90, O at 1.99, O at 2.03, O at 2.07, O at 2.10, O at 2.10 Å", "unpaired_electrons_tried_in_either_method": [0], "starts": {"HSE06": 2, "r²SCAN": 6}, "largest_force_ev_per_angstrom": 0.012, "relaxed_positions_of_atoms_that_moved_over_0.15_angstrom": {"O1": [2.08, 8.35, 3.93], "O15": [4.02, 9.57, 4.54], "O21": [4.06, 8.61, 1.86], "O30": [3.22, 7.28, 5.84], "O31": [0.88, 7.07, 1.61], "O32": [7.33, 5.64, 3.01], "O33": [8.4, 8.96, 6.68], "O34": [9.12, 4.91, 5.57], "O37": [6.8, 8.48, 2.68], "O39": [9.82, 6.55, 7.55], "O42": [4.74, 6.22, 3.91], "O45": [5.93, 8.06, 5.49], "O50": [2.03, 8.72, 7.78], "O51": [0.09, 9.29, 2.71], "O52": [0.64, 8.03, 5.83], "O59": [3.54, 3.3, 4.77], "O63": [3.89, 9.75, 6.9], "O64": [9.35, 7.21, 4.35], "O67": [4.77, 5.11, 9.59], "O70": [4.36, 6.97, 7.99], "Sn78": [0.34, 7.43, 3.73], "Sn80": [10.64, 4.72, 7.84], "Sn85": [8.27, 9.86, 3.08], "Sn86": [8.27, 6.97, 6.18], "Sn100": [0.3, 7.77, 7.96], "Sn103": [5.02, 8.18, 3.54], "W105": [2.44, 8.87, 5.72]}}, {"charge": "+1", "unpaired_electrons": 1, "carriers": "some spread over the cell", "bonds_of_the_added_W": "O at 1.77, O at 1.90, O at 1.98, O at 2.02, O at 2.07, O at 2.10, O at 2.10 Å", "atoms_with_most_spin": [{"atom": "Sn86", "spin": 0.05, "from_the_added_atom_angstrom": 5.6, "bonds": "O at 2.07, O at 2.10, O at 2.13, O at 2.14, O at 2.17, O at 2.41 Å"}], "other_minima": [{"uncorrected_energy_over_this_in_hse06_ev": 0.08, "unpaired_electrons": 1}], "unpaired_electrons_tried_in_either_method": [1], "starts": {"HSE06": 3, "r²SCAN": 10}, "largest_force_ev_per_angstrom": 0.021, "relaxed_positions_of_atoms_that_moved_over_0.15_angstrom": {"O1": [2.08, 8.37, 3.93], "O15": [4.04, 9.57, 4.54], "O21": [4.06, 8.62, 1.86], "O30": [3.22, 7.28, 5.84], "O31": [0.88, 7.07, 1.6], "O32": [7.33, 5.64, 3.01], "O34": [9.15, 4.88, 5.58], "O37": [6.8, 8.49, 2.67], "O39": [9.8, 6.58, 7.53], "O42": [4.74, 6.23, 3.91], "O45": [5.96, 8.05, 5.49], "O50": [2.03, 8.72, 7.78], "O51": [0.09, 9.31, 2.7], "O52": [0.64, 8.04, 5.83], "O59": [3.53, 3.3, 4.77], "O63": [3.89, 9.75, 6.89], "O64": [9.33, 7.22, 4.35], "O67": [4.76, 5.11, 9.59], "O70": [4.36, 6.97, 7.99], "Sn78": [0.34, 7.45, 3.72], "Sn80": [10.61, 4.75, 7.78], "Sn85": [8.28, 9.86, 3.08], "Sn86": [8.22, 7.02, 6.17], "Sn100": [0.29, 7.78, 7.96], "Sn103": [5.03, 8.18, 3.53], "W105": [2.44, 8.87, 5.72]}}, {"charge": "0", "unpaired_electrons": 0, "carriers": "some trapped elsewhere in the film", "formation_energy_in_r2scan_ev": -1.23, "bonds_of_the_added_W": "O at 1.77, O at 1.80, O at 1.90, O at 1.95, O at 1.99, O at 2.35 Å", "trapped_pairs": [{"what": "a pair of electrons", "mainly_on": [{"atom": "Sn78", "share": 0.38, "from_the_added_atom_angstrom": 3.5, "bonds": "O at 2.12, O at 2.17, O at 2.23, O at 2.30 Å"}]}], "other_minima": [{"uncorrected_energy_over_this_in_hse06_ev": 0.23, "unpaired_electrons": 0, "carriers": "some spread over the cell"}, {"uncorrected_energy_over_this_in_hse06_ev": 0.53, "unpaired_electrons": 2, "carriers": "some away from the defect"}, {"uncorrected_energy_over_this_in_hse06_ev": 1.02, "unpaired_electrons": 2, "carriers": "some away from the defect"}], "unpaired_electrons_tried_in_either_method": [0, 2], "starts": {"HSE06": 5, "r²SCAN": 18}, "largest_force_ev_per_angstrom": 0.026, "relaxed_positions_of_atoms_that_moved_over_0.15_angstrom": {"O1": [2.9, 7.44, 2.83], "O15": [4.04, 9.56, 4.57], "O21": [4.37, 8.99, 1.45], "O30": [2.99, 7.5, 5.58], "O40": [1.62, 10.64, 5.42], "O42": [4.92, 6.3, 3.99], "O50": [2.11, 8.74, 8.11], "O52": [0.67, 8.5, 6.28], "O53": [0.27, 5.09, 3.54], "O59": [3.5, 3.29, 4.74], "O64": [8.97, 7.12, 4.44], "Sn73": [5.36, 5.0, 2.49], "Sn78": [0.95, 7.22, 3.62], "Sn103": [4.71, 8.26, 3.25], "W105": [2.38, 9.06, 6.16]}}, {"charge": "−1", "unpaired_electrons": 1, "carriers": "some trapped elsewhere in the film", "correction_included_in_hse06_ev": 0.08, "bonds_of_the_added_W": "O at 1.79, O at 1.86, O at 1.98, O at 2.03, O at 2.03, O at 2.35 Å", "atoms_with_most_spin": [{"atom": "W105", "spin": 0.61}], "trapped_pairs": [{"what": "a pair of electrons", "mainly_on": [{"atom": "Sn78", "share": 0.37, "from_the_added_atom_angstrom": 3.4, "bonds": "O at 2.12, O at 2.20, O at 2.27, O at 2.27 Å"}]}], "other_minima": [{"uncorrected_energy_over_this_in_hse06_ev": -0.13, "unpaired_electrons": 1, "carriers": "some spread over the cell"}], "unpaired_electrons_tried_in_either_method": [1, 3], "starts": {"HSE06": 2, "r²SCAN": 14}, "largest_force_ev_per_angstrom": 0.021, "relaxed_positions_of_atoms_that_moved_over_0.15_angstrom": {"O1": [2.9, 7.43, 2.83], "O15": [4.03, 9.53, 4.57], "O21": [4.37, 8.99, 1.46], "O30": [3.06, 7.43, 5.62], "O40": [1.57, 10.72, 5.48], "O42": [4.94, 6.29, 3.98], "O43": [10.08, 9.2, 8.9], "O50": [2.11, 8.66, 8.09], "O52": [0.58, 8.52, 6.25], "O53": [0.27, 5.11, 3.53], "O59": [3.49, 3.3, 4.74], "O64": [8.96, 7.12, 4.45], "Sn78": [0.95, 7.27, 3.64], "Sn103": [4.71, 8.24, 3.26], "W105": [2.38, 8.99, 6.16]}}]}